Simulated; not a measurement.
{"formula": "Li2Cr2O7·2H2O", "space_group": "C2/c", "property": "elastic stiffness", "method": {"name": "r²SCAN, from the stresses under strains of about 1% with the atoms relaxed, at 0 K", "program": "dft", "known_error": "In our tests of r²SCAN on semiconductors and insulators without moments, the bulk modulus was typically 6% from the measured one (167 crystals), and the shear modulus 4%, mostly too high (57)."}, "notes": ["The constants are the independent ones, in Voigt's notation, with x along a and y in the plane of a and b.", "The first three moduli are a polycrystal's, as Hill's means of Reuss's and Voigt's bounds, and they give the sound speeds and the Debye temperature. The hydrostatic bulk modulus is a single crystal's, in the limit of zero pressure. The minimum conductivity is Cahill's estimate of what vibrations alone would carry in the same solid fully disordered, at high temperature, and isn't the crystal's.", "An elastically stable crystal can still have unstable vibrations.", "The remaining notes are on the crystal's structure and ground state.", "In a chromate or an alkali metal's vanadate, the gap in r²SCAN can be too wide, as four were by 15 to 23% in our tests."], "caution": "The crystal's structure or ground state is in some doubt; see the notes after the results.", "values": {"bulk_modulus_GPa": 31.0, "shear_modulus_GPa": 15.7, "young_modulus_GPa": 40.2, "poisson_ratio": 0.28, "elastically_stable": true, "elastic_constants_GPa": {"C11": 63.0, "C12": 27.1, "C13": 11.5, "C22": 67.2, "C23": 17.1, "C33": 46.3, "C44": 12.0, "C55": 19.2, "C66": 12.6, "C15": -6.9, "C25": -2.3, "C35": 1.9, "C46": -4.2}, "density_g_per_cm3": 2.44, "hydrostatic_bulk_modulus_GPa": 29.9, "bulk_modulus_bounds_GPa": [29.9, 32.0], "shear_modulus_bounds_GPa": [14.5, 16.8], "universal_anisotropy_index": 0.87, "bulk_over_shear_modulus": 1.98, "young_moduli_along_x_y_z_GPa": [49.5, 52.2, 41.0], "linear_compressibilities_along_x_y_z_per_TPa": [10.3, 6.62, 16.5], "longitudinal_sound_speed_km_per_s": 4.61, "transverse_sound_speed_km_per_s": 2.53, "mean_sound_speed_km_per_s": 2.82, "debye_temperature_K": 382, "minimum_lattice_thermal_conductivity_W_per_m_K": 1.1}, "measured": ["Measured: density 2.32 g/cm³ (single crystal, X-ray density, X-ray diffraction).", "Measured: density 2.27 g/cm³ (single crystal, direct density measurement)."], "structure": {"cell": {"a": 7.443, "b": 7.714, "c": 12.672, "beta": 95.91}, "sites": [["Li", "4c", 0.25, 0.25, 0], ["Li", "4e", 0, 0.7333, 0.25], ["Cr", "8f", 0.1283, 0.366, 0.3602], ["O", "4e", 0, 0.4645, 0.25], ["O", "8f", 0.0053, 0.298, 0.0584], ["O", "8f", 0.1027, 0.1164, 0.8697], ["O", "8f", 0.2456, 0.208, 0.3192], ["O", "8f", 0.2388, 0.0125, 0.0861], ["H", "8f", 0.0025, 0.0671, 0.6013], ["H", "8f", 0.1706, 0.0143, 0.8513]], "relaxed_in": "r²SCAN", "starting_structure": "a calculated one from the Materials Project"}, "ground_state": {"method": "r²SCAN", "program": "dft", "energy_above_hull_meV_per_atom": 0, "magnetic_order": "none"}, "notes_on_the_results": {"notes": ["The remaining notes are on the crystal's structure and ground state.", "Learned potentials relaxed some other structures of this formula and put them higher, and DFT didn't calculate them, so one may still be lower."]}, "run_times": {"this_property": ["r²SCAN relaxation in a fixed cell for the elastic constants, 9 runs (34 atoms, 64 k-points): from 19 s (5 steps) to 41 s (8 steps) on 16 vCPUs (AMD EPYC), summing to 4.2 min."]}}